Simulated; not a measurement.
{"formula": "Cs2TiOF4", "space_group": "Cmcm", "property": "effective masses", "method": {"name": "r²SCAN without spin–orbit coupling or phonons, as the bare bands' conductivity masses, averaged over each edge's carriers at 300 K", "program": "The DFT code and BoltzTraP2 26.3.1"}, "notes": ["A carrier's mass is the harmonic mean over directions.", "The distance to the next band is the least at one k-point, among the states within 0.1 eV of the edge.", "A density-of-states mass gives the effective density of states at 300 K, and can lie under the conductivity mass where a band isn't parabolic.", "Values are capped at 50 mₑ. A heavier mass is only rough, and the interpolation's noise can make it far too light.", "The remaining notes are on the crystal's structure and ground state.", "In a wide-gap oxide of Ti, V, Nb, Ta, Mo or W, the gap in r²SCAN is typically 0 to 15% below the measured edge of absorption, by our tests."], "caution": "Some of these results are doubtful; see the notes after them.", "values": {"electron_mass_mₑ": 18, "electron_masses_by_direction_mₑ": {"along a": 12, "along c": 13, "along b": "over 50"}, "electron_density_of_states_mass_mₑ": 15, "effective_density_of_conduction_states_at_300_K_per_cm3": 1.5e+21, "conduction_bottom_at": "Γ", "distance_to_the_next_conduction_band_eV": 0.0, "hole_mass_mₑ": 4.6, "hole_masses_by_direction_mₑ": {"along a": 1.7, "along c": 20, "along b": "over 50"}, "hole_density_of_states_mass_mₑ": 8.6, "effective_density_of_valence_states_at_300_K_per_cm3": 6.3e+20, "valence_top_at": "Γ", "distance_to_the_next_valence_band_eV": 0.0}, "structure": {"cell": {"a": 6.348, "b": 15.018, "c": 7.025}, "sites": [["Cs", "4c", 0, 0.0482, 0.25], ["Cs", "4c", 0, 0.7377, 0.25], ["Ti", "4c", 0, 0.3648, 0.25], ["O", "4c", 0, 0.2537, 0.25], ["F", "16h", 0.2084, 0.3944, 0.0648]], "relaxed_in": "r²SCAN", "starting_structure": "a calculated one from the Open Quantum Materials Database"}, "ground_state": {"method": "r²SCAN", "program": "dft", "energy_above_hull_meV_per_atom": 18, "magnetic_order": "none"}, "notes_on_the_results": {"notes": ["Electrons, whose edge lies at Γ: 12.0 mₑ along a, 13.1 along c and 360 along b, with a harmonic mean of 18.5. Their density-of-states mass, with all bands and valleys, is 15.4 mₑ. At the edge's own wavevector, the next band lies 0.02 eV higher. Among the states within 0.1 eV of the edge, that vertical distance falls to zero.", "Holes, whose edge lies at Γ: 1.68 mₑ along a, 20.4 along c and 95 along b, with a harmonic mean of 4.57. Their density-of-states mass, with all bands and valleys, is 8.57 mₑ. At the edge's own wavevector, the next band lies 0.10 eV lower. Among the states within 0.1 eV of the edge, that vertical distance falls to zero."], "on_the_method": {"known_error": "We have no test on bands as narrow as its electrons' and holes', whose masses depend strongly on the functional, and whose real carriers often hop as small polarons."}}, "run_times": {"this_property": ["r²SCAN single point with band energies, 5 runs (16 atoms, 36 k-points): from 8 s (bands at 253 k-points) to 28 s (bands at 320 k-points) on 16 vCPUs, summing to 83 s.", "r²SCAN single point with band energies (16 atoms, 36 k-points, bands at 1 k-point): 12 s on 4 vCPUs (Intel Xeon).", "BoltzTraP2, band interpolation and Boltzmann transport (16 atoms, 6 bands, 444 irreducible k-points): 5 s on 4 vCPUs (AMD EPYC).", "Together these used 23 vCPU-minutes."]}}